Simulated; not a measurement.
{"formula": "Ba2MgP2", "space_group": "Ibam", "property": "band gap", "method": {"name": "HSE06, without phonons or spin–orbit coupling, but for the values that name the coupling", "program": "dft", "known_error": "In our tests on 150 semiconductors to which it gave 1 to 4 eV, HSE06 missed the measured gap by 0.3 eV on average, and was up to about 1 eV too narrow in ionic ones."}, "notes": ["Coordinates of k are in the reciprocal axes of the conventional cell."], "structure": {"cell": {"a": 7.023, "b": 13.08, "c": 6.462}, "sites": [["Ba", "8j", 0.1725, 0.3564, 0], ["Mg", "4a", 0, 0, 0.25], ["P", "8j", 0.2095, 0.1078, 0]], "relaxed_in": "r²SCAN+rVV10", "starting_structure": "a calculated one from the Alexandria database"}, "values": {"band_gap_eV": 1.26, "gap_type": "direct", "valence_top_at": "zone-boundary point k = (0, 1, 0)", "conduction_bottom_at": "zone-boundary point k = (0, 1, 0)", "least_direct_gap_eV": 1.26, "band_gap_with_spin_orbit_eV": 1.26}, "ground_state": {"method": "r²SCAN+rVV10", "program": "dft", "energy_above_hull_meV_per_atom": 0, "band_gap_eV": 0.87, "magnetic_order": "none"}, "notes_on_the_results": {"notes": ["Spin–orbit coupling doesn't change the gap in r²SCAN on this structure, and so is taken not to change HSE06's."]}, "run_times": {"this_property": ["HSE06 single point (10 atoms, 48 k-points): 91 s on 16 vCPUs (Intel Xeon).", "r²SCAN single point, 2 runs (10 atoms): 6 s (32 k-points) and 14 s (128 k-points) on 4 vCPUs (AMD EPYC).", "r²SCAN single point with band energies (10 atoms, 75 k-points, bands at 95 k-points): 6 s on 16 vCPUs (AMD EPYC).", "r²SCAN single point with band energies (10 atoms, 75 k-points, bands at 4 k-points): 6 s on 4 vCPUs (AMD EPYC).", "r²SCAN+SOC single point with band energies (10 atoms, 48 k-points, with a search for the band edges): 1.9 min on 16 vCPUs (AMD EPYC).", "Together these used 59 vCPU-minutes.", "Of these, the runs added for a study of the band edges with spin–orbit coupling used 34 vCPU-minutes."]}}